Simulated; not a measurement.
{"formula": "VRhGa", "space_group": "P-62m", "property": "magnetocrystalline anisotropy and orbital moments", "method": {"name": "r²SCAN with spin–orbit coupling, in the projected form, by second variation, summed by tetrahedra, without the spins' canting", "program": "dft", "known_error": "On 20 ferromagnetic metals in our tests, given their measured structures and orders, it had the measured easy direction for 16 and the anisotropy constant within a factor of two for 10, but another order can reverse its sign. r²SCAN has no unique form for spins that can tilt. On 60 random magnets with small cells, in the DFT code but with smearing, older PAW data and coarser k-meshes, the spin–orbit part in its multicollinear form, which we trust less, differed from the projected form's by a median of 21%, and had the other sign for 6."}, "notes": ["In the calculated order, spins are opposed in all of the V–V pairs at 2.77 Å and in none at 4.00 Å. The real crystal's pattern can be another.", "The anisotropy is for 0 K, and includes the dipolar energy. We haven't tested the orbital moments against measurements.", "An element's sites are numbered as they come in the structure."], "caution": "The crystal's structure or ground state is in some doubt; see the notes after the results.", "structure": {"cell": {"a": 7.213, "c": 2.775}, "sites": [["V", "3f", 0.3615, 0, 0], ["Rh", "1a", 0, 0, 0], ["Rh", "2d", "1/3", "2/3", 0.5], ["Ga", "3g", 0.6983, 0, 0.5]], "relaxed_in": "r²SCAN", "starting_structure": "a calculated one from the Open Quantum Materials Database"}, "values": {"anisotropy_constant_MJ_per_m3": 0.43, "anisotropy_energy_meV_per_magnetic_atom": 0.11, "easy_axis": "c", "direction_is_clear_of_the_k_point_error": true, "orbital_moments_μB": {"spins along c": {"V": -0.013, "Rh1": 0.017}, "spins along a": {"V": -0.005, "Rh1": 0.008}}}, "ground_state": {"method": "r²SCAN", "program": "dft", "energy_above_hull_meV_per_atom": 42, "magnetic_order": "antiferromagnetic"}, "notes_on_the_results": {"notes": ["Spin–orbit coupling is added to the collinear state by second variation. In r²SCAN the spin moments within atomic spheres are V ±1.00, Rh1 ±0.13 μB.", "The easy axis is c. Spins at right angles to it, along a, cost 0.112 meV per magnetic atom more, so K = 0.43 MJ/m³, to within about 0.01 from the k-points and how they are summed.", "In meV per magnetic atom, the energy along a less that along c is made of +0.118 from spin–orbit coupling in second variation with smearing, +0.004 from removing the smearing and −0.010 from the dipolar fields between the atoms (without a sample's shape). Half the change in each element's spin–orbit energy is V −0.020, Rh +0.148, Ga −0.010. That splits what two elements cause together equally between them, and would add up to the first part if second order were exact.", "Orbital moments are means over a site's atoms, projected on orthogonalised (Löwdin) atomic orbitals, in second variation, and positive where parallel to the atom's spin.", "The dipolar part is summed over the spin density of the run without spin–orbit coupling. It leaves out each atom's field on itself, taking an atom to be all the points that lie nearest to it.", "In its projected form, r²SCAN sees the spin density only along the direction that is being tested, so a tilt of the spins away from that direction has no exchange field. Symmetry lets the spins cant when they lie along some of these directions. The projected form leaves out the energy of that canting, which can exceed the whole anisotropy, and reverse its sign.", "The finest k-mesh has 1,400 points. The directions' energies are summed on it by tetrahedra, which have no smearing but converge more slowly with the k-mesh. The density, the spin and orbital moments and the elements' shares have a Gaussian smearing of 0.1 eV. The PAW data and the cutoff, of 495 eV, are the defaults of the DFT code.", "The remaining notes are on the crystal's structure and ground state.", "Only some starts reach its moments, and DFT often gives such a metal moments that the real one lacks, so this one's may not be real."]}, "run_times": {"this_property": ["r²SCAN single point (18 atoms, 175 k-points, spin-polarised): 51 s on 4 vCPUs (Intel Xeon).", "NumPy and SciPy, dipolar sum over the spin density: 13 s on 4 vCPUs (Intel Xeon).", "r²SCAN single point with force-theorem magnetic anisotropy, continued from the converged state (18 atoms, 175 k-points, 1,400-point k-mesh for the non-self-consistent bands, spin-polarised): 8.2 min on 4 vCPUs (Intel Xeon).", "Together these used 37 vCPU-minutes."]}}